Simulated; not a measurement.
{"formula": "Ag4P2S7", "space_group": "C2/c", "property": "Bader charges", "method": {"name": "r²SCAN, with Bader's analysis of the density", "program": "our DFT code", "known_error": "In our tests on over 100 crystals, our DFT code's and VASP's mean charges of an element differed by 0.01 e in the median, and by about 0.3 e at most, in perchlorates, where our DFT code's match a calculation with all the electrons."}, "notes": ["Sites are numbered by element in the order of the structure's list, and are given only where an element's atoms differ by 0.05 e or more.", "A Bader charge is not an oxidation state: in a salt it's usually smaller, and in an alloy it also counts how the atoms share the space.", "Our own script averages the atoms' charges, and gives any maximum of the density on a bond between two like atoms of a non-metal or metalloid to those atoms.", "The remaining notes are on the crystal's structure and ground state.", "r²SCAN puts Cu's and Ag's filled d levels too high, so such a compound's gap is typically 0.6 to 1.1 eV too narrow, and can close."], "values": {"mean_charges_e": {"Ag": 0.48, "P": 1.47, "S": -0.7}, "charges_of_unlike_sites_e": {"S1": -0.58, "S2": -0.76, "S3": -0.71, "S4": -0.68}, "mean_basin_volumes_Å3": {"Ag": 20.9, "P": 10.8, "S": 24.6}}, "structure": {"cell": {"a": 10.881, "b": 6.547, "c": 16.333, "beta": 106.73}, "sites": [["Ag", "8f", 0.0394, 0.2153, 0.0538], ["Ag", "8f", 0.2421, 0.2084, 0.662], ["P", "8f", 0.1088, 0.1779, 0.8567], ["S", "4e", 0, -0.0024, 0.25], ["S", "8f", 0.0047, 0.3654, 0.5993], ["S", "8f", 0.1731, 0.064, 0.4359], ["S", "8f", 0.2439, 0.1786, 0.1766]], "relaxed_in": "r²SCAN", "starting_structure": "a measured one from the Crystallography Open Database"}, "ground_state": {"method": "r²SCAN", "program": "our DFT code", "energy_above_hull_meV_per_atom": 0, "magnetic_order": "none"}, "run_times": {"this_property": ["Our DFT code, r²SCAN single point with Bader charges (26 atoms, 72 k-points): 14 s on 16 vCPUs (AMD EPYC)."]}}